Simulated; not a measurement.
{"formula": "TiSnO3", "space_group": "R-3", "property": "point defect", "of": {"defect": "Cl on O's site"}, "method": {"name": "HSE06 supercell at one k-point, with the atoms held where r²SCAN+rVV10 left them after a search in PBEsol, and corrected for its size", "program": "VASP 6.6.1, with our DFT code for the band gap and the permittivities, and pydefect 0.10.1 for the correction"}, "notes": ["Charges from +1 to −1 were calculated, in a supercell of 60 atoms whose images lie 10.1 Å apart. There, at one mean-value k-point, away from Γ, VASP relaxed ten defect structures with PBEsol, and then, with r²SCAN+rVV10, the best at each charge that the defect held. A relaxation stops, often at its first step in the second functional, once it is predicted to gain under 4 meV more in the first or 8 meV in the second, and that gain is counted. One that runs out of steps may have up to 50 meV left. The size correction (after Kumagai and Oba) uses a static permittivity of 10 to 30 by axis.", "VASP then ran HSE06 on three of the defect's structures and on the perfect cell, with the atoms held. Those are the states that were stable in r²SCAN or might become so, and the hybrid hasn't tested any other charge. The valence-band top is the perfect cell's highest level, moved by r²SCAN's step from its k-point to the true top, and the gap of 1.9 eV is HSE06's by our DFT code. These values leave out spin–orbit coupling, which hardly changes the ground state's gap.", "Only the nearest neighbours are listed, so longer bonds may be left out.", "The remaining notes are on the crystal's structure and ground state.", "The gap in r²SCAN+rVV10 is typically 20 to 30% too narrow, by our tests."], "caution": "Some of these results are doubtful; see the notes after them.", "values": {"host_band_gap_eV": 1.89, "stable_charges": null, "transition_levels": [{"charges": "+1/0", "above_valence_band_eV": null, "below_conduction_band_eV": null}]}, "structure": {"cell": {"a": 5.061, "c": 20.541}, "sites": [["Ti", "6c", 0, 0, 0.1701], ["Sn", "6c", 0, 0, 0.393], ["O", "18f", 0.0012, 0.3554, 0.5519]], "relaxed_in": "r²SCAN+rVV10", "starting_structure": "a calculated one from the Materials Project"}, "ground_state": {"method": "r²SCAN+rVV10", "program": "our DFT code", "energy_above_hull_meV_per_atom": 27, "magnetic_order": "none"}, "notes_on_the_results": {"notes": ["The study in r²SCAN has these doubts. An electron traps itself beside it by 0.49 eV, and in the perfect crystal by 0.37 eV, so the defect hardly binds it, and the energy and levels at a charge of 0 aren't counted. The hybrid ran only on its structures, so a level beside a charge of 0 isn't settled here either.", "As the Fermi level rises through the gap, the defect's charge seems to go from +1 to 0. (+1/0) isn't settled, and came out 1.40 eV above the valence-band top and 0.50 eV below the conduction-band bottom. No negative state was found to be stable in the gap (but no starting structure put a second electron into the first one's distortion).", "Counting from the valence-band top, the study from r²SCAN+rVV10's energies, in the same gap, has (+1/0) at 1.40 eV. That study's energy at a charge of 0 isn't plain r²SCAN's, whose self-interaction tends to spread a carrier. The trapped electron's energy is taken from its orbital, as calculated in the same structure without that carrier. Not all of that study's levels are settled.", "At a charge of +1, it has 2 Ti at 2.52 to 2.62 Å, 1 Sn at 2.76 Å and 4 O at 2.96 to 3.06 Å, where O had 2 Ti at 1.92 to 1.99 Å, 1 Sn at 2.12 Å and 4 O at 2.83 Å, and lies 0.7 Å off the site, and one Sn atom has moved 1.0 Å away from the defect's site. At a charge of 0, with one unpaired electron and 84% of the atoms' spin on two Ti, it has 2 Ti at 2.52 to 2.61 Å, 1 Sn at 2.77 Å and 4 O at 3.00 to 3.02 Å, where O had 2 Ti at 1.92 to 1.99 Å, 1 Sn at 2.12 Å and 4 O at 2.83 Å, and lies 0.7 Å off the site, and one Sn atom has moved 1.0 Å away from the defect's site.", "With self-interaction taken out, the study in r²SCAN traps an electron 0.49 eV from the conduction-band bottom, at a charge of 0. Methods can differ by half an eV or more on such a carrier, even on one structure.", "At a charge of −1 the extra electrons spread widely from each of the search's usual starting structures that settled in PBEsol, whose conduction band lies too low. So four distorted starting structures were relaxed again at a k-point where that band lies 0.16 eV higher. None gave a settled structure with those electrons localised in the gap. A DX centre isn't ruled out."], "on_the_method": {"known_error": "Twenty donors' levels were 0.13 eV from measured ones on average, but the eight deeper than 0.1 eV were 0.3 off and the worst 1.2."}}, "run_times": {"this_property": ["Our DFT code, r²SCAN single point, 2 runs (10 atoms): 6 s (81 k-points) and 10 s (256 k-points) on 4 vCPUs (AMD EPYC).", "Our DFT code, r²SCAN single point with band energies, 3 runs (10 atoms, 81 k-points): from 8 s (bands at 33 k-points) to 10 s (bands at 69 k-points) on 4 vCPUs (AMD EPYC), summing to 26 s.", "Our DFT code, HSE06 single point with band energies (10 atoms, 108 k-points, bands at 2 k-points): 52 s on 16 vCPUs (Intel Xeon).", "Our DFT code, r²SCAN single point with band energies (10 atoms, 196 k-points, bands at 4 k-points): 5 s on 4 vCPUs (AMD EPYC 9R45).", "Our DFT code, r²SCAN DFPT Γ-point phonons, permittivity and Born charges with their ground state (10 atoms, 108 k-points, further k-points of its own for the field's response): 67 s on 4 vCPUs (Intel Xeon 6975P-C).", "pydefect, finite-size charge corrections, 14 runs: 2 to 4 s each on 4 vCPUs, summing to 31 s.", "Its runs, timed or not, include those on the perfect crystal, and the semilocal search for the defect's structures."]}}